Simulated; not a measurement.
{"formula": "CrFePd6", "space_group": "P4/mmm", "property": "orbital make-up of the electronic states", "method": {"name": "r²SCAN, with Löwdin's projections of the states", "program": "our DFT code", "known_error": "In our tests on 61 crystals, our DFT code and VASP agreed within 0.05 eV on a centre and 1 point on a share nine times in ten, but another choice of orbitals often changes a share by 10 to 60% of itself, and typically moves a centre by 0.1 eV, or by 0.3 for an early metal's d and 0.7 for a metal's p."}, "notes": ["Our DFT code projects the states on free atoms' orbitals, made orthogonal by Löwdin's method, and our own script averages over energy, so counts and shares are approximate.", "A shell's centre is the mean energy of the middle 80% of its filled states, over all its element's atoms, and its marks are the means around their 10% and 90% points. Its count includes its share of the bonds, so a formally empty shell has one too.", "Energies are from the Fermi level, and states are counted down to −12 eV, or −17 for Cr 3d. A shell may have gaps between its marks, so its centre is a mean and needn't be a level. Weight in a distant band can pull a mark far out, and the centre too.", "Densities of states are of both spins, and are converged to about 5%, except beside narrow peaks and in dips. Those at the Fermi level are averaged over about 0.1 eV, so beside a steep edge they take in its tail.", "The rest of the states lies in shells that aren't named, such as most elements' outer s, or in no orbital, as between the atoms. Most metals' empty p shells aren't projected on, so their neighbours' counts and shares take in part of that weight.", "The remaining notes are on the crystal's structure and ground state.", "r²SCAN puts the magnetic metals Cr, Fe and Co too low in energy beside many of their compounds, so one that has been made can seem unstable, most of all where that element is among its competing phases.", "r²SCAN can give a metal moments that are too large, or that the real one lacks, and can choose the wrong order."], "caution": "The crystal's structure or ground state is in some doubt; see the notes after the results.", "values": {"filled_shells": {"Cr 3d": {"electrons_per_atom": 4.8, "centre_eV": -1.73, "lower_mark_eV": -4.3, "upper_mark_eV": -0.3}, "Fe 3d": {"electrons_per_atom": 6.3, "centre_eV": -4.14, "lower_mark_eV": -5.5, "upper_mark_eV": -1.3}, "Pd 4d": {"electrons_per_atom": 9.3, "centre_eV": -2.88, "lower_mark_eV": -4.9, "upper_mark_eV": -0.9}}, "states_at_the_fermi_level_per_eV_per_atom": 0.93, "mean_states_per_eV_per_atom_in_ranges_from_the_fermi_level": {"−1.5 to 0 eV": 1.26, "−0.3 to 0 eV": 1.14, "0 to 0.3 eV": 0.8, "0 to 1.5 eV": 0.65}, "shares_at_the_fermi_level_percent": {"Pd 4d": 60, "Cr 3d": 19, "Fe 3d": 10, "the rest": 11}, "states_at_the_fermi_level_per_eV_per_atom_of_its_element": {"Cr 3d": 1.41, "Fe 3d": 0.71, "Pd 4d": 0.75}}, "structure": {"cell": {"a": 3.89, "c": 7.722}, "sites": [["Cr", "1a", 0, 0, 0], ["Fe", "1b", 0, 0, 0.5], ["Pd", "1c", 0.5, 0.5, 0], ["Pd", "1d", 0.5, 0.5, 0.5], ["Pd", "4i", 0, 0.5, 0.2551]], "relaxed_in": "r²SCAN", "starting_structure": "a calculated one from the Alexandria database"}, "ground_state": {"method": "r²SCAN", "program": "our DFT code", "energy_above_hull_meV_per_atom": 16, "magnetic_order": "antiferromagnetic"}, "notes_on_the_results": {"notes": ["Within 1.5 eV of the Fermi level the density of states, per eV and atom and averaged over about 0.1 eV, is highest (1.85) at the lower end of that range. Within 1.5 eV of the Fermi level it is lowest (0.40) at the upper end of that range.", "The remaining notes are on the crystal's structure and ground state.", "In its magnetic order, a distortion shifts atoms by up to 0.03 Å, which is averaged out in the structure that is given."]}, "run_times": {"this_property": ["Our DFT code, r²SCAN single point with density of states (32 atoms, 147 k-points, 720-point k-mesh for the density of states, spin-polarised): 2.2 min on 16 vCPUs (AMD EPYC)."]}}